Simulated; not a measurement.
{"formula": "Cs2ZnTiSe4", "space_group": "Fddd", "property": "relaxed structure and formation energy", "method": {"name": "r²SCAN+rVV10", "program": "dft"}, "notes": ["A learned potential took the relaxation's first steps, and DFT finished it. No distortion of lower symmetry was looked for, except any that an order of spins or orbitals brings, so the crystal may be unstable against one.", "The hull is built from a list of measured and predicted phases of these elements, in the same method. Most of those were relaxed by a learned potential and then loosely by DFT, which in a few left the potential's cell as it was.", "In our tests the cohesive energies of 22 transition metals missed by 0.4 eV per atom on average, and a compound carries its elements' errors in proportion.", "The formation energy is relative to bcc Cs, hcp Zn, ω-Ti (lower in r²SCAN+rVV10 than its usual form) and trigonal Se.", "Our list of phases has no other structure of this formula, so none was compared.", "The gap in r²SCAN+rVV10 is typically 20 to 30% too narrow, by our tests."], "values": {"formation_energy_eV_per_atom": -1.365, "energy_above_hull_meV_per_atom": 0, "cohesive_energy_eV_per_atom": 3.74, "band_gap_eV": 2.2, "gap_is_direct": true, "least_direct_gap_eV": 2.2, "density_g_per_cm3": 4.33, "volume_Å3_per_atom": 33.33, "magnetic_order": "none", "dimensions_of_bonding": 3, "is_polar": false, "nearest_neighbours_Å": {"Ti–Se": 2.39, "Zn–Se": 2.46, "Cs–Se": 3.67}, "neighbours": {"Cs": "8 Se at 3.67 to 3.85 Å", "Zn": "4 Se at 2.46 Å and 2 Ti at 2.96 Å [ZnSe₄ tetrahedron, angles 103 to 113°]", "Ti": "4 Se at 2.39 Å and 2 Zn at 2.96 Å [TiSe₄ tetrahedron]", "Se": "1 Ti at 2.39 Å, 1 Zn at 2.46 Å (Ti–Se–Zn 75°) and 4 Cs at 3.67 to 3.85 Å"}, "lowest_mixture_of_other_formulas": [{"formula": "Cs2TiSe3", "space_group": "Cmcm", "share_of_atoms": 0.75, "formation_energy_eV_per_atom": -1.516, "structure_is_by_analogy": true}, {"formula": "ZnSe", "space_group": "F-43m", "share_of_atoms": 0.25, "formation_energy_eV_per_atom": -0.828, "structure_is_from": "the Materials Project"}], "energy_above_that_mixture_meV_per_atom": -20}, "structure": {"origin_choice": 2, "cell": {"a": 5.928, "b": 14.224, "c": 25.297}, "sites": [["Cs", "16g", 0.125, 0.125, 0.4465], ["Zn", "8a", 0.125, 0.125, 0.125], ["Ti", "8b", 0.125, 0.125, 0.625], ["Se", "32h", 0.1157, 0.2795, 0.9285]], "relaxed_in": "r²SCAN+rVV10", "before_relaxation": {"source": "a guess, made by putting other elements into another crystal's structure, and relaxing or resizing it with learned potentials", "space_group": "Fddd", "origin_choice": 2, "cell": {"a": 5.939, "b": 14.565, "c": 25.634}, "sites": [["Cs", "16g", 0.125, 0.125, 0.4461], ["Zn", "8a", 0.125, 0.125, 0.125], ["Ti", "8b", 0.125, 0.125, 0.625], ["Se", "32h", 0.1159, 0.2814, 0.9278]]}}, "notes_on_the_results": {"notes": ["Through its 4 Se, Zn shares edges with 2 Ti. Through its 4 Se, Ti shares edges with 2 Zn. That count leaves out Cs.", "The relaxed crystal is itself among the listed phases, one built by analogy with a form of Cs₂ZnTiS₄.", "No moments survive from a start with parallel spins.", "The band gap is direct, at Γ."], "on_the_method": {"known_error": "On compounds with a large volume per atom in our tests, it missed measured formation enthalpies by 0.06 eV per atom and volumes by 1.7% on average. Its competing phases and elements may have used any of our builds. Put on one zero, their energies agreed within 0.13 meV per atom in nine of ten, but about one magnetic run in fifty ended in another state."}}, "run_times": {"relaxation_and_ground_state": ["The learned potential PET-MAD, first guess at the structure, which DFT may not use (16 atoms): 6 s on 4 vCPUs (AMD EPYC).", "r²SCAN+rVV10 single point (16 atoms, 20 k-points, spin-polarised): 37 s on 4 vCPUs (Intel Xeon).", "r²SCAN+rVV10 single point (16 atoms, 80 k-points): 16 s on 16 vCPUs (Intel Xeon).", "r²SCAN+rVV10 relaxation (16 atoms, 20 k-points, 5 steps): 13 s on 16 vCPUs (Intel Xeon).", "r²SCAN+rVV10 single point with band energies (16 atoms, 20 k-points, bands at 45 k-points): 11 s on 16 vCPUs (AMD EPYC).", "r²SCAN+rVV10 single point with band energies (16 atoms, 20 k-points, bands at 4 k-points): 20 s on 4 vCPUs (Intel Xeon).", "Together these used 15 vCPU-minutes."]}}